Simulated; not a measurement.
{"formula": "BaPt2Bi2", "space_group": "I4/mmm", "property": "plasma frequency and Fermi velocity", "method": {"name": "r²SCAN+rVV10", "program": "The DFT code and BoltzTraP2 26.3.1", "known_error": "In our tests on 28 metals, its plasma frequencies missed the measured ones by 13% in the median and were mostly too high, most of all in the magnets Fe and FeSn, at 1.7 and 2.6 times the measured."}, "notes": ["BoltzTraP2 interpolated the bands from 990 irreducible k-points. The sums over the Fermi surface are at 300 K, without spin–orbit coupling. The plasma frequency is Drude's, unscreened. All electrons are taken to have one mean free path λ, which isn't calculated. Correlations that make electrons heavier are left out."], "values": {"plasma_frequency_eV": 4.67, "rms_fermi_velocity_1e5_m_per_s": 6.94, "resistivity_times_mean_free_path_1e-16_ohm_m2": 16.9, "lowest_plasma_frequency_eV": 3.17, "highest_plasma_frequency_eV": 5.26, "resistivity_times_mean_free_path_along_best_axis_1e-16_ohm_m2": 13.5, "resistivity_times_mean_free_path_along_worst_axis_1e-16_ohm_m2": 33.9}, "structure": {"cell": {"a": 4.962, "c": 10.601}, "sites": [["Ba", "2a", 0, 0, 0], ["Pt", "4e", 0, 0, 0.3731], ["Bi", "4d", 0, 0.5, 0.25]], "relaxed_in": "r²SCAN+rVV10", "starting_structure": "a calculated one from the Alexandria database"}, "ground_state": {"method": "r²SCAN+rVV10", "program": "dft", "energy_above_hull_meV_per_atom": 75, "magnetic_order": "none"}, "notes_on_the_results": {"notes": ["The plasma frequency is 5.26 eV in the ab plane and 3.17 along c, with a root mean square of 4.67. On their own k-mesh, these sums have 0.45 states per eV and atom at the Fermi level.", "The resistivity times λ is 13.5 × 10⁻¹⁶ Ω m² in the ab plane and 33.9 along c, with a harmonic mean of 16.9.", "The remaining notes are on the crystal's structure and ground state.", "The crystal lies 75 meV per atom above another structure of this formula, one built by analogy with a form of BaPd₂Bi₂, in space group P2_1/m.", "Spin–orbit coupling takes the ground state's density of states at the Fermi level from 0.45 to 0.56 per eV per atom."]}, "run_times": {"this_property": ["r²SCAN+rVV10 single point with band energies, 2 runs (5 atoms, 400 k-points): 25 s (bands at 66 k-points) and 33 s (bands at 153 k-points) on 4 vCPUs (Intel Xeon).", "r²SCAN+rVV10 single point with band energies, 5 runs (5 atoms, 400 k-points): from 7 s (bands at 380 k-points) to 19 s (bands at 990 k-points) on 16 vCPUs (Intel Xeon), summing to 70 s.", "BoltzTraP2, band interpolation and Boltzmann transport, 4 runs (5 atoms): from 8 s (4 bands, 66 irreducible k-points) to 12 s (5 bands, 990 irreducible k-points) on 4 vCPUs (AMD EPYC), summing to 37 s.", "Together these used 25 vCPU-minutes."]}}